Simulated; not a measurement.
{"formula": "PtAg2Au", "space_group": "C2/m", "property": "relaxed structure and formation energy", "method": {"name": "r²SCAN", "program": "dft", "known_error": "On alloys and other crystals with few anions or none in our tests, it missed measured formation enthalpies by 0.05 eV per atom and volumes by 1.5% on average. Its competing phases and elements may have used any of our builds. Put on one zero, their energies agreed within 0.13 meV per atom in nine of ten, but about one magnetic run in fifty ended in another state."}, "notes": ["A learned potential took the relaxation's first steps, and DFT finished it. No distortion of lower symmetry was looked for, except any that an order of spins or orbitals brings, so the crystal may be unstable against one.", "The values with spin–orbit coupling rest on a further run, with no atom moved. All the others leave it out.", "The hull is built from a list of measured and predicted phases of these elements, in the same method. Most of those were relaxed by a learned potential and then loosely by DFT, which in a few left the potential's cell as it was.", "In our tests the cohesive energies of 22 transition metals missed by 0.4 eV per atom on average, and a compound carries its elements' errors in proportion.", "The states at the Fermi level are averaged over about 0.1 eV.", "The formation energy is relative to fcc Pt, fcc Ag and fcc Au.", "Our list of phases has no other structure of this formula, so none was compared."], "values": {"formation_energy_eV_per_atom": -0.051, "energy_above_hull_meV_per_atom": 29, "cohesive_energy_eV_per_atom": 3.76, "band_gap_eV": 0.0, "states_at_fermi_level_per_eV_per_atom": 0.34, "unenhanced_sommerfeld_coefficient_mJ_per_K2_per_mol_of_atoms": 0.81, "density_g_per_cm3": 15.14, "volume_Å3_per_atom": 16.66, "magnetic_order": "none", "formation_energy_with_spin_orbit_eV_per_atom": -0.043, "band_gap_with_spin_orbit_eV": 0.0, "states_at_fermi_level_with_spin_orbit_per_eV_per_atom": 0.38, "dimensions_of_bonding": 3, "is_polar": false, "nearest_neighbours_Å": {"Ag–Ag": 2.82, "Pt–Au": 2.84}, "neighbours": {"Pt": "4 Au at 2.84 Å, 6 Ag (4 at 2.85 and 2 at 2.90 Å) and 2 Pt at 2.88 Å [cuboctahedron]", "Ag": "6 Ag (2 at 2.82, 2 at 2.87 and 2 at 2.88 Å), 3 Pt (2 at 2.85 and 1 at 2.90 Å) and 3 Au (1 at 2.87 and 2 at 2.90 Å) [cuboctahedron]", "Au": "4 Pt at 2.84 Å, 6 Ag (2 at 2.87 and 4 at 2.90 Å) and 2 Au at 2.88 Å [cuboctahedron]"}, "lowest_mixture_of_other_formulas": [{"formula": "AgAu", "space_group": "P4/mmm", "share_of_atoms": 0.5, "formation_energy_eV_per_atom": -0.079, "structure_is_by_analogy": true}, {"formula": "PtAg", "space_group": "R-3m", "share_of_atoms": 0.5, "formation_energy_eV_per_atom": -0.082, "structure_is_from": "the Materials Project"}], "energy_above_that_mixture_meV_per_atom": 29}, "structure": {"cell": {"a": 9.6, "b": 2.876, "c": 4.909, "beta": 100.36}, "sites": [["Pt", "2a", 0, 0, 0], ["Ag", "4i", 0.2524, 0, 0.7535], ["Au", "2d", 0, 0.5, 0.5]], "relaxed_in": "r²SCAN", "before_relaxation": {"source": "a calculated one from the Alexandria database", "space_group": "C2/m", "cell": {"a": 9.628, "b": 2.877, "c": 5.027, "beta": 99.51}, "sites": [["Pt", "2a", 0, 0, 0], ["Ag", "4i", 0.2526, 0, 0.7543], ["Au", "2d", 0, 0.5, 0.5]]}}, "notes_on_the_results": {"notes": ["No lower state came from starting with parallel spins."]}, "run_times": {"relaxation_and_ground_state": ["The learned potential PET-MAD, first guess at the structure, which DFT may not use (4 atoms): 9 s on 4 vCPUs (AMD EPYC).", "r²SCAN single point, 4 runs (4 atoms): from 7 s (128 k-points, spin-polarised) to 10 s (432 k-points, spin-polarised, light settings) on 4 vCPUs (AMD EPYC), summing to 33 s.", "r²SCAN relaxation, 2 runs (4 atoms): 7 s (588 k-points, 6 steps) and 32 s (3,430 k-points, 7 steps) on 16 vCPUs (AMD EPYC).", "r²SCAN single point with band energies (4 atoms, 640 k-points, bands at 881 k-points): 8 s on 16 vCPUs (AMD EPYC).", "r²SCAN single point with density of states (4 atoms, 2,000 k-points): 12 s on 16 vCPUs (AMD EPYC).", "r²SCAN+SOC single point with density of states (4 atoms, 2,000 k-points): 32 s on 16 vCPUs (AMD EPYC).", "Together these used 27 vCPU-minutes."]}}